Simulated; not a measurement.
{"formula": "Mg2ZnAl3", "space_group": "R-3m", "property": "optical response and colour of a metal", "method": {"name": "r²SCAN", "program": "dft", "known_error": "In our tests on 21 metals, its reflectance near 633 nm missed the measured one by 4 percentage points in the median, but by 19 to 28 in copper, TiN and AuAl₂, and in an earlier test by 38 in VN."}, "notes": ["The spectrum is that of independent particles, without local fields or spin–orbit coupling. The free electrons' damping isn't calculated, but taken as 0.1 eV. The transitions between bands are smeared by 0.1 eV, and their lifetimes, which would smooth peaks and dips, are left out.", "A reflectance is a flat surface's at normal incidence, and the colour is that of its mirror reflection in daylight. They and ε are means over polarisations. The film is free-standing and has that mean ε, and the sunlight is AM1.5G. The sphere is far smaller than the wavelength, and a value for a range is a mean over photon energy. The dip is the lowest clear local minimum from 390 to 750 nm, and its place is only rough.", "The lowest plasmon is taken as the first energy at which ε₁ rises through zero with an ε₂ under 2, or under 5 if that zero is sharp. The strongest peak of energy loss can lie far higher. Over 8 eV ε₁ often grazes zero, so the plasmon can be many eV wide, and another zero could have counted. Its energy hasn't been tested against measurement."], "structure": {"cell": {"a": 5.417, "c": 12.649}, "sites": [["Mg", "6c", 0, 0, 0.3759], ["Zn", "3a", 0, 0, 0], ["Al", "9d", 0.5, 0, 0.5]], "relaxed_in": "r²SCAN", "starting_structure": "a calculated one from the Alexandria database"}, "values": {"unscreened_plasma_energy_of_free_electrons_eV": 8.56, "least_unscreened_plasma_energy_over_polarisations_eV": 7.68, "polarisation_of_plasmon_and_onset": "across c", "lowest_plasmon_eV": 13.6, "interband_onset_eV": null, "reflectance_percent": {"450 nm": 84, "550 nm": 82, "633 nm": 80, "650 nm": 80}, "permittivity_at_633_nm": {"ε1": -31, "ε2": 28}, "dip_in_reflectance": {"wavelength_nm": 650, "reflectance_percent": 79}, "interband_ε2": {"0.5 eV": 104, "0.75 eV": 74, "1 eV": 53, "1.25 eV": 40, "1.5 eV": 36, "2 eV": 27, "3 eV": 8.2, "5 eV": 1.8}, "plasmonic_quality_−ε1/ε2_at_633_nm": 1.1, "colour_CIELAB": {"L*": 92, "a*": 0, "b*": -2, "C*": 2}, "sunlight_absorbed_by_an_opaque_piece_percent": 16, "daylight_through_a_10_nm_film_percent": 12, "width_of_hyperbolic_range_eV": 0.0, "absorption_of_a_small_sphere_in_water_um2_per_um3": {"400 to 700 nm": 5.5, "700 to 1350 nm": 1.7}, "mean_interband_ε2_from_800_to_2500_nm": 59}, "ground_state": {"method": "r²SCAN", "program": "dft", "energy_above_hull_meV_per_atom": 24, "magnetic_order": "none"}, "notes_on_the_results": {"notes": ["The free electrons' plasma energy is 8.56 eV (9.0 across c and 7.7 along c). The plasmon is given for light polarised across c, where the crystal conducts best. With the transitions between bands, the lowest plasmon lies at 13.60 eV, where that polarisation's ε₁ rises through zero and ε₂, with the free electrons' part, is 0.16.", "For light polarised across c, the ε₂ of the transitions between bands is already over 1 at 0.3 eV, the lowest energy that is looked at, so no onset is given. A clear window, in which it stays under 1 just above the plasmon, is looked for only where the plasmon lies under 5 eV.", "At 633 nm, by axis, ε is −37 + 28i across c and −19 + 29i along c. Depending on the polarisation, it reflects 83% across c and 73% along c, a contrast of 11 points by the unrounded values.", "The absorption of a small sphere of it in water has no strong, clear peak between 0.5 and 5 eV, but rises to 71 μm² per μm³ by 5 eV. The sphere's plasmon needs ε₁ near −3.5 and a small ε₂."]}, "run_times": {"this_property": ["r²SCAN single point with independent-particle optics (6 atoms, 676 k-points, 338-point k-mesh for the optics, 55 bands, k·p interpolation between the k-points): 35 s on 4 vCPUs (AMD EPYC)."]}}